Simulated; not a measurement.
{"formula": "CePt2", "space_group": "Fd-3m", "property": "relaxed structure and ground state", "method": {"name": "r²SCAN", "program": "dft", "spin_orbit_shift_from": {"band gap": "r²SCAN+SOC", "formation energy": "r²SCAN+SOC"}, "in_general": "The crystal is relaxed with density functional theory in a plane-wave PAW code, using r²SCAN, a meta-GGA functional, with spin. DFT starts from a learned potential's guess (PET-MAD or PET-OMat) where that lies near the starting structure, and from the starting structure too where the guess goes far. A few collinear magnetic orders are tried wherever a moment survives, and the relaxation keeps the starting symmetry unless such an order lowers it. All this is at 0 K, for perfectly ordered crystals, without zero-point energy, spin–orbit coupling, a Hubbard U or long-range dispersion forces."}, "notes": ["r²SCAN leaves the 4f electron of trivalent Ce at the Fermi level, which can make an insulator a metal. A partly filled 4f shell has several states in r²SCAN, and a calculation can end in one that is up to 0.1 eV per atom above the lowest."], "structure": {"origin_choice": 2, "cell": {"a": 7.761}, "sites": [["Ce", "8a", 0.125, 0.125, 0.125], ["Pt", "16d", 0.5, 0.5, 0.5]], "relaxed_in": "r²SCAN", "starting_structure": "a calculated one from the Materials Project", "before_relaxation": {"space_group": "Fd-3m", "origin_choice": 2, "cell": {"a": 7.762}, "sites": [["Ce", "8a", 0.125, 0.125, 0.125], ["Pt", "16d", 0.5, 0.5, 0.5]]}}, "values": {"volume_Å3_per_atom": 19.48, "density_g_per_cm3": 15.07, "formation_energy_eV_per_atom": -1.132, "cohesive_energy_eV_per_atom": 6.24, "band_gap_eV": 0.0, "formation_energy_with_spin_orbit_eV_per_atom": -1.11, "band_gap_with_spin_orbit_eV": 0.0, "magnetic_order": "ferromagnetic", "net_spin_moment_μB_per_formula_unit": 1.01, "largest_atomic_spin_moment_μB": 1.01}, "notes_on_the_results": {"notes": ["Relaxed CePt₂: space group Fd-3m, 6 atoms in the primitive cell, 19.48 Å³ per atom, 15.07 g/cm³", "Neighbours: Ce has 12 Pt at 3.22 Å and 4 Ce at 3.36 Å. Pt has 6 Pt at 2.74 Å and 6 Ce at 3.22 Å [icosahedron].", "Formation energy: −1.132 eV per atom, from fcc Ce (space group Fm-3m) and fcc Pt (space group Fm-3m).", "Cohesive energy: 6.24 eV per atom, from free atoms. The elements' own are Ce 3.97, Pt 5.68. The calculated values leave out spin–orbit coupling, which lowers the cohesive energy of this crystal by 0.37 eV per atom, to 5.87. That estimate combines the change in its formation energy with those in the elements' own cohesive energies.", "Magnetism: ferromagnetic, with a net moment of 1.01 μB per formula unit (μ₀M = 0.201 T). The moments within atomic spheres, whose radii are about 0.4 of each atom's shortest bond and so grow with it, are Ce 1.01, Pt −0.05 μB.", "This is the lowest state found from seven collinear starts. On the structure relaxed from parallel spins, rougher runs with fewer k-points give the states these energies in meV per Ce, by the share of Ce–Ce pairs that are opposed: parallel, 0; 1/4 at 3.36 Å and half at 5.49 Å, +7.3; half at 3.36 Å and 2/3 at 5.49 Å, +12.8; 3/4 at 3.36 Å and half at 5.49 Å, +15.7; all at 3.36 Å and none at 5.49 Å, +24. With the full k-points, and relaxed only where that promised a gain, the best other state lies 8.2 meV per Ce higher. The list leaves out further states, from +53 up.", "Band gap (r²SCAN): none, so it is a metal. The density of states at the Fermi level, averaged over about 0.1 eV, is 0.45 per eV per atom. Its spin polarisation is 31%, in favour of the majority spin.", "In r²SCAN it is a metal with spin–orbit coupling and without it. The coupling raises the density of states at the Fermi level by 0.20 per eV per atom, to 0.65.", "Spin moments in μB with the coupling (and without it, on the same k-mesh), started from the ground state's own along c: Ce 1.01 (1.04), net 1.05 (1.08) per formula unit. Orbital moments aren't counted, and trivalent Ce's opposes its spin and is usually larger, so a small change in its spin doesn't show that the coupling matters little.", "In r²SCAN the coupling raises the formation energy by 0.022 eV per atom, to −1.110."]}, "run_times": {"this_calculation": ["r²SCAN single point, 8 runs (6 atoms): from 8 s (7×7×7 k-mesh, light settings) to 67 s (7×7×7 k-mesh, spin-polarised, light settings) on 4 vCPUs (AMD EPYC), summing to 5.3 min.", "r²SCAN single point, 6 runs (spin-polarised): from 20 s (12 atoms, 256 k-points, light settings) to 7.2 min (24 atoms, 108 k-points, light settings) on 16 vCPUs (AMD EPYC), summing to 16 min.", "r²SCAN relaxation (6 atoms, 7×7×7 k-mesh, spin-polarised, 5 steps): 77 s on 4 vCPUs (AMD EPYC).", "r²SCAN relaxation (12 atoms, 512 k-points, spin-polarised, 6 steps): 5.5 min on 16 vCPUs (AMD EPYC).", "r²SCAN single point with band energies (6 atoms, 1,024 k-points, bands at 72 k-points, spin-polarised): 66 s on 4 vCPUs (AMD EPYC).", "r²SCAN single point with density of states (6 atoms, 6×6×6 k-mesh, 12×12×12 k-mesh for the density of states, spin-polarised): 33 s on 4 vCPUs (AMD EPYC).", "r²SCAN+SOC single point with density of states (6 atoms, 6×6×6 k-mesh, 12×12×12 k-mesh for the density of states): 2.5 min on 16 vCPUs (AMD EPYC).", "Together these used 6.9 vCPU-hours."]}}